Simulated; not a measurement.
{"formula": "CoPt6Ge", "space_group": "Fmmm", "property": "magnetic ground state among collinear orders", "method": {"name": "r²SCAN", "program": "dft", "known_error": "On metals of V to Ni other than oxides and halides in our tests, it told rightly whether a magnet has a net moment or is an antiferromagnet in 82 of 96, made strong magnets' net moments 14% too large on average, and gave moments to 13 of 22 that have no magnetic order. Its competing phases and elements may have used any of our builds. Put on one zero, their energies agreed within 0.13 meV per atom in nine of ten, but about one magnetic run in fifty ended in another state."}, "notes": ["The moments are spins alone, and a site's is that within a sphere whose radius is about 0.4 of its atom's shortest bond.", "A label such as Pt1 counts that element's sites, in the structure's order.", "The values with spin–orbit coupling rest on a further run, with no atom moved and the spins started along c. All the others leave it out.", "r²SCAN puts the magnetic metals Cr, Fe and Co too low in energy beside many of their compounds, so one that has been made can seem unstable, most of all where that element is among its competing phases.", "Plain r²SCAN's moments in the antiferromagnetic metals that we tested were about right where the measured ones are large, but 1 to 2 μB too high where those are about 2 μB or less. Plain r²SCAN also gives moments, small or large, to many metals that have no magnetic order."], "caution": "Some of these results are doubtful; see the notes after them.", "values": {"magnetic_order": "antiferromagnetic", "kind_of_order_is_decided_in_this_method": true, "net_moment_μB_per_formula_unit": 0.0, "site_moments_μB": {"Co": [2.09, -2.09], "Pt1": [0.1, -0.1]}, "with_spin_orbit": {"sizes_of_spin_moments_μB": {"Co": 2.07}}, "without_it_on_the_same_k_points": {"sizes_of_spin_moments_μB": {"Co": 2.09}}, "list_of_orders": [{"order": "the ground state's order (spins opposed in all of the Co–Co pairs at 4.51 Å and all at 6.64 Å)", "energy_meV_per_magnetic_atom": -49}, {"order": "spins opposed in none of the Co–Co pairs at 4.51 Å and all at 6.64 Å", "energy_meV_per_magnetic_atom": -43}, {"order": "spins opposed in half of the Co–Co pairs at 4.51 Å and half at 6.64 Å", "energy_meV_per_magnetic_atom": -15.1}, {"order": "parallel spins", "energy_meV_per_magnetic_atom": 0}]}, "structure": {"cell": {"a": 5.462, "b": 7.179, "c": 12.111}, "sites": [["Co", "4a", 0, 0, 0], ["Pt", "8i", 0, 0, 0.2474], ["Pt", "16j", 0.25, 0.25, 0.1154], ["Ge", "4b", 0, 0, 0.5]], "relaxed_in": "r²SCAN", "starting_structure": "a calculated one from the Alexandria database"}, "ground_state": {"method": "r²SCAN", "program": "dft", "energy_above_hull_meV_per_atom": 112}, "notes_on_the_results": {"notes": ["By their coarse meshes of k-points, the list's energies can be several meV off.", "Spins are opposed in all of the Co–Co pairs at 4.51 Å and in none at 5.46 Å. The spins form alternating (011) layers, 3.1 Å apart.", "This is the lowest state found from 14 collinear starts. The list's distances and energies, per Co, are from rougher runs with fewer k-points, on one structure close to the final one. With the two compared states relaxed and with the full k-points, this state lies 16.6 meV per Co below parallel spins. The list leaves out further states, from +21 up."]}}